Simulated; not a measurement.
{"formula": "C24H24BN", "space_group": "I-42m", "property": "electric field gradients and quadrupole couplings", "method": {"name": "r²SCAN+rVV10", "program": "dft", "known_error": "In our tests on 74 crystals, 83 quadrupole couplings of various elements lay typically 10% from the measured ones, and within 25% four times in five, though small ones can be far off."}, "notes": ["The gradients are for atoms at rest. Vzz is the tensor's principal value of largest size. A coupling is the size of eQVzz/h, for the isotope's tabulated quadrupole moment Q (Stone, IAEA, INDC(NDS)-0833, 2021). A site's number counts its element's sites in the structure's order.", "Our tests had no ²H, and no ¹⁴N in a molecule. Where water or a CH₃, NH₃ or NH₄ group turns, a measured coupling is an average, and can be far smaller.", "The remaining notes are on the crystal's structure and ground state.", "In a crystal of molecules, the gap in r²SCAN+rVV10 was typically 35 to 45% narrower than by G₀W₀ in our tests."], "values": {"sites": {"C1": {"Vzz_1e21_V_per_m2": 4.47, "asymmetry": 0.49}, "C2": {"Vzz_1e21_V_per_m2": 2.89, "asymmetry": 0.08}, "C3": {"Vzz_1e21_V_per_m2": 2.96, "asymmetry": 0.15}, "C4": {"Vzz_1e21_V_per_m2": 2.96, "asymmetry": 0.27}, "H1": {"Vzz_1e21_V_per_m2": 3.18, "asymmetry": 0.0, "isotope": "2H", "quadrupole_coupling_size_MHz": 0.22, "highest_NQR_line_MHz": 0.165}, "H2": {"Vzz_1e21_V_per_m2": 2.83, "asymmetry": 0.06, "isotope": "2H", "quadrupole_coupling_size_MHz": 0.196, "highest_NQR_line_MHz": 0.15}, "H3": {"Vzz_1e21_V_per_m2": 2.87, "asymmetry": 0.06, "isotope": "2H", "quadrupole_coupling_size_MHz": 0.198, "highest_NQR_line_MHz": 0.152}, "H4": {"Vzz_1e21_V_per_m2": 2.9, "asymmetry": 0.05, "isotope": "2H", "quadrupole_coupling_size_MHz": 0.2, "highest_NQR_line_MHz": 0.153}, "B": {"Vzz_1e21_V_per_m2": 0.04, "asymmetry": 0.0, "Vzz_axis": "along c", "isotope": "11B", "quadrupole_coupling_size_MHz": 0.039, "highest_NQR_line_MHz": 0.02}, "N": {"Vzz_1e21_V_per_m2": -0.088, "asymmetry": 0.0, "isotope": "14N", "quadrupole_coupling_size_MHz": 0.043, "highest_NQR_line_MHz": 0.033}}}, "structure": {"cell": {"a": 11.035, "c": 7.994}, "sites": [["C", "8i", 0.0824, 0.0824, 0.1265], ["C", "8i", 0.2104, 0.2104, 0.3808], ["C", "16j", 0.0398, 0.1925, 0.1925], ["C", "16j", 0.1021, 0.2557, 0.3166], ["H", "8i", 0.0533, 0.0533, 0.4255], ["H", "8i", 0.2422, 0.2422, 0.98], ["H", "16j", 0.0458, 0.2286, 0.8518], ["H", "16j", 0.065, 0.3397, 0.3654], ["B", "2a", 0, 0, 0], ["N", "2b", 0, 0, 0.5]], "relaxed_in": "r²SCAN+rVV10", "starting_structure": "a measured one from the Crystallography Open Database"}, "ground_state": {"method": "r²SCAN+rVV10", "program": "dft", "energy_above_hull_meV_per_atom": 188, "magnetic_order": "none"}, "notes_on_the_results": {"notes": ["By Löwdin's projections, B's p orbital along the axis of Vzz holds 0.77 electrons, and the two across it 0.77 each on average. These counts move charge from anions to cations, so they compare only between sites with like neighbours, and to about 0.03 electron. In our tests an imbalance of under 0.2 electron followed the gradient poorly."]}, "run_times": {"this_property": ["r²SCAN+rVV10 single point with electric field gradients (50 atoms, 96 k-points): 13 s on 16 vCPUs (AMD EPYC).", "r²SCAN+rVV10 single point (50 atoms, 96 k-points): 21 s on 16 vCPUs (AMD EPYC).", "Together these used 9.1 vCPU-minutes."]}}